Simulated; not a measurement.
{"formula": "C7H7ClN2S", "space_group": "P-1", "property": "orbital make-up of the electronic states", "method": {"name": "r²SCAN+rVV10, with Löwdin's projections of the states", "program": "our DFT code", "known_error": "In our tests on 61 crystals, our DFT code and VASP agreed within 0.05 eV on a centre and 1 point on a share nine times in ten, but another choice of orbitals often changes a share by 10 to 60% of itself, and typically moves a centre by 0.1 eV, or by 0.3 for an early metal's d and 0.7 for a metal's p."}, "notes": ["Our DFT code projects the states on free atoms' orbitals, made orthogonal by Löwdin's method, and our own script averages over energy, so counts and shares are approximate.", "A shell's centre is the mean energy of the middle 80% of its filled states, over all its element's atoms, and its marks are the means around their 10% and 90% points. Its count includes its share of the bonds, so a formally empty shell has one too.", "Energies are from the valence-band top, and states are counted down to −12 eV. A shell may have gaps between its marks, so its centre is a mean and needn't be a level. Weight in a distant band can pull a mark far out, and the centre too.", "The shares of the highest filled and the lowest empty state are means over any states that are degenerate with them. Those within 0.3 eV can differ, since a flatter band nearby can outweigh that state.", "The rest of the states lies in shells that aren't named, such as most elements' outer s, or in no orbital, as between the atoms.", "The remaining notes are on the crystal's structure and ground state.", "In a crystal of molecules, the gap in r²SCAN+rVV10 was typically 35 to 45% narrower than by G₀W₀ in our tests."], "caution": "Some of these results are doubtful; see the notes after them.", "structure": {"cell": {"a": 5.308, "b": 8.54, "c": 9.124, "alpha": 103.26, "beta": 92.92, "gamma": 95.12}, "sites": [["C", "2i", 0.0741, 0.2874, 0.0245], ["C", "2i", 0.0902, 0.9419, 0.2374], ["C", "2i", 0.1336, 0.1582, 0.7685], ["C", "2i", 0.1539, 0.8077, 0.9799], ["C", "2i", 0.2188, 0.2729, 0.9011], ["C", "2i", 0.2324, 0.9234, 0.112], ["C", "2i", 0.3736, 0.2634, 0.5836], ["H", "2i", 0.1542, 0.0321, 0.3397], ["H", "2i", 0.1128, 0.4089, 0.6795], ["H", "2i", 0.2635, 0.7922, 0.8814], ["H", "2i", 0.3302, 0.4998, 0.5815], ["H", "2i", 0.3384, 0.028, 0.5993], ["H", "2i", 0.3969, 0.3476, 0.9074], ["H", "2i", 0.4083, 1.0005, 0.1185], ["N", "2i", 0.2679, 0.401, 0.6194], ["N", "2i", 0.2833, 0.1406, 0.643], ["S", "2i", 0.3853, 0.7586, 0.5331], ["Cl", "2i", 0.1927, 0.4242, 0.1911]], "relaxed_in": "r²SCAN+rVV10", "starting_structure": "a measured one from the Crystallography Open Database"}, "values": {"filled_shells": {"C 2p": {"electrons_per_atom": 2.7, "centre_eV": -5.13, "lower_mark_eV": -9.7, "upper_mark_eV": -1.2}, "H 1s": {"electrons_per_atom": 0.6, "centre_eV": -6.68, "lower_mark_eV": -10.3, "upper_mark_eV": -3.7}, "N 2p": {"electrons_per_atom": 3.9, "centre_eV": -5.82, "lower_mark_eV": -10.4, "upper_mark_eV": -0.6}, "S 3p": {"electrons_per_atom": 4.4, "centre_eV": -1.12, "lower_mark_eV": -4.6, "upper_mark_eV": -0.1}, "Cl 3p": {"electrons_per_atom": 5.1, "centre_eV": -3.48, "lower_mark_eV": -6.6, "upper_mark_eV": -1.6}}, "shares_within_0.3_eV_of_the_valence_band_top_percent": {"S 3p": 71, "N 2p": 14, "C 2p": 11, "Cl 3p": 2, "H 1s": 1, "the rest": 2}, "shares_within_0.3_eV_of_the_conduction_band_bottom_percent": {"C 2p": 79, "N 2p": 6, "S 3p": 5, "H 1s": 2, "Cl 3p": 1, "the rest": 9}, "shares_of_the_highest_filled_state_percent": {"S 3p": 83, "N 2p": 13, "C 2p": 2, "H 1s": 1, "the rest": 1}, "shares_of_the_lowest_empty_state_percent": {"C 2p": 73, "N 2p": 8, "S 3p": 6, "H 1s": 2, "Cl 3p": 1, "the rest": 10}}, "ground_state": {"method": "r²SCAN+rVV10", "program": "our DFT code", "energy_above_hull_meV_per_atom": 237, "magnetic_order": "none"}, "notes_on_the_results": {"notes": ["What a shell has below the lowest energy that is counted, as in the 2s bands of N, O and F, is left out, so its count can be short. That limit may run through a band here, so the marks and centres of H 1s and N 2p may depend on it."]}, "run_times": {"this_property": ["Our DFT code, r²SCAN+rVV10 single point with density of states (36 atoms, 45 k-points, 539-point k-mesh for the density of states): 61 s on 16 vCPUs (AMD EPYC)."]}}